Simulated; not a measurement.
{"formula": "Cu3Sb", "space_group": "P6_3/mmc", "property": "electric field gradients and quadrupole couplings", "method": {"name": "r²SCAN", "program": "dft", "known_error": "In our tests on 74 crystals, 83 quadrupole couplings of various elements lay typically 10% from the measured ones, and within 25% four times in five, though small ones can be far off."}, "notes": ["The gradients are for atoms at rest. Vzz is the tensor's principal value of largest size. A coupling is the size of eQVzz/h, for the isotope's tabulated quadrupole moment Q (Stone, IAEA, INDC(NDS)-0833, 2021).", "Spin–orbit coupling is left out, which can move the gradients at and beside Sb. In our tests it moved some heavy elements' by next to nothing, and Bi's in Bi₂Se₃ by over half."], "caution": "Some of these results are doubtful; see the notes after them.", "structure": {"cell": {"a": 5.638, "c": 4.233}, "sites": [["Cu", "6h", 0.8487, 0.6974, 0.25], ["Sb", "2c", "1/3", "2/3", 0.25]], "relaxed_in": "r²SCAN", "starting_structure": "a calculated one from the Alexandria database"}, "values": {"sites": {"Cu": {"Vzz_1e21_V_per_m2": -1.17, "asymmetry": 0.02, "Vzz_axis": "along c", "isotope": "63Cu", "quadrupole_coupling_size_MHz": 6.23, "highest_NQR_line_MHz": 3.12}, "Sb": {"Vzz_1e21_V_per_m2": -5.59, "asymmetry": 0.0, "isotope": "121Sb", "quadrupole_coupling_size_MHz": 73.4, "highest_NQR_line_MHz": 22.0}}}, "ground_state": {"method": "r²SCAN", "program": "dft", "energy_above_hull_meV_per_atom": 89, "magnetic_order": "none"}, "notes_on_the_results": {"notes": ["By Löwdin's projections, Cu's d orbitals hold 9.80 electrons, and dxy + dx²−y² − (dxz + dyz)/2 − dz² is +0.01, with z along the axis of Vzz. These counts move charge from anions to cations, so they compare only between sites with like neighbours, and to about 0.03 electron. A positive imbalance makes Vzz more positive, but uneven p orbitals, which aren't counted, often outweigh it.", "At Sb, a coarser mesh of k-points may change the gradient by up to a quarter, or by 0.04 × 10²¹ V/m² where it is small."]}, "run_times": {"this_property": ["r²SCAN single point with electric field gradients (8 atoms, 4,275 k-points): 20 s on 16 vCPUs (Intel Xeon).", "r²SCAN single point with electric field gradients (8 atoms, 1,815 k-points): 22 s on 4 vCPUs (Intel Xeon).", "r²SCAN single point (8 atoms, 972 k-points): 18 s on 4 vCPUs (Intel Xeon).", "Together these used 8.0 vCPU-minutes."]}}